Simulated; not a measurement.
{"formula": "Na4Y3NpTe8", "space_group": "R-3m", "property": "altermagnetism and spin splitting", "method": {"name": "r²SCAN+rVV10", "program": "dft", "known_error": "Its classing of a given order agreed with a second analysis for all 137 antiferromagnets in our tests, so it is as sure as the calculated order and structure."}, "notes": ["These values belong to the calculated collinear order, which may well not be the real one, and another order would have others.", "The values leave out spin–orbit coupling.", "The remaining notes are on the crystal's structure and ground state.", "A partly filled 5f shell has several states in r²SCAN, and a calculation can end in one that is up to 0.1 eV per atom above the lowest, with another gap and another ranking of the magnetic orders.", "The moments on neptunium are the spins alone, without the orbital moment, which opposes the spin and is usually as large or larger. The real moments on neptunium, and their order, may be quite different, or they may vanish.", "The ground state's band edges weren't searched for again with spin–orbit coupling, so its gap with that may be too wide. The ground state's two gaps alone don't show whether spin–orbit coupling has inverted the bands.", "With moments on an open 5f shell, the gap in r²SCAN+rVV10 was typically one to two thirds of HSE06's in our tests, both without spin–orbit coupling, which may narrow them.", "With spin–orbit coupling a gap in r²SCAN+rVV10 is usually too narrow, unless the bands are inverted, so it needn't be nearer the real one than the gap without.", "r²SCAN+rVV10 can choose the wrong magnetic order, or give one to a crystal that really has none."], "caution": "The crystal's structure or ground state is in some doubt; see the notes after the results.", "values": {"is_altermagnet": false, "largest_spin_moment_within_a_sphere_μB": 3.83}, "structure": {"cell": {"a": 8.857, "c": 22.271}, "sites": [["Na", "3a", 0, 0, 0], ["Na", "9e", 0.5, 0, 0], ["Y", "9d", 0.5, 0, 0.5], ["Np", "3b", 0, 0, 0.5], ["Te", "6c", 0, 0, 0.2451], ["Te", "18h", 0.1638, 0.8362, 0.0874]], "relaxed_in": "r²SCAN+rVV10", "starting_structure": "a calculated one from the Alexandria database"}, "ground_state": {"method": "r²SCAN+rVV10", "program": "dft", "energy_above_hull_meV_per_atom": 1, "magnetic_order": "antiferromagnetic", "kind_of_order_is_decided_in_this_method": false}, "notes_on_the_results": {"notes": ["In the calculated order, spins are opposed in 2/3 of the Np–Np pairs at 8.86 Å and in 2/3 at 9.01 Å. The real crystal's pattern can be another.", "It isn't an altermagnet, since a translation takes one spin's atoms to the other's, which makes the two spins' bands the same at every k-point. None of the orders that were searched is one.", "The remaining notes are on the crystal's structure and ground state.", "The magnetic order is undecided, since the states that were compared may fill their orbitals differently."]}}